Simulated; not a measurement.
{"material": "Im-3m Ta(110) on Fd-3m TiW(110) [bcc (110)]", "family": "joints between two conductors", "design": {"substrate": "TiW", "film": "Ta", "fit": 1}, "method": "One abrupt interface between two stoichiometric slabs in vacuum, at 0 K, with the film strained to the substrate. Indices are on the axes of each space group's standard setting. Each crystal was relaxed beforehand in r²SCAN+rVV10 in VASP. The learned potential PET-MAD ranked its faces and endings, and with D3 chose the arrangement, and but for magnetic metals and some other magnets set the film's thinning and inner displacements and each slab's far face, which DFT holds as they are. r²SCAN+rVV10 in our DFT code (PAW, 480 eV, dipole correction) relaxed up to 6 Å on each side of the interface, and the same atoms of each slab alone, for up to three pairs of endings. The values are those of the pair with the highest work of separation less the cost of its two cuts, which is the potential's less what the bare slabs gain in DFT.", "check_against_measurements": {"summary": "The works were compared with published values for 30 pairs. The 6 pairs of solid elements, whose values rest on estimated surface energies, were 0.27 J/m² off (root mean square), but the 24 of a metal on a carbide, nitride or boride, mostly measured as liquid drops and then raised by 28% (the median by which the solid metals' calculated surface energies exceed their liquids' measured surface tensions), were 1.3 J/m² too high on average, and their differences hardly beat predicting none (1.15 against 1.26 J/m²). The work functions of 41 faces, nearly all of elements, were 0.31 eV off, and 0.11 eV too low on average. Works between other compounds, and the distance, are unchecked. About a fifth of the library was added after this comparison: most of its magnets, ordered alloys and semimetals, every crystal of over 24 atoms, and those with Pr, Nd or a noble gas.", "properties": {"work of separation": {"bar": "missed, with an error in a change of 1.18 J/m², against a bar of 0.45 and 1.44 for predicting no change", "least_change_taken_as_resolved": "1.45 J/m²"}, "contact potential": {"bar": "missed, with an error in a change of 0.41 eV, against a bar of 0.30 and 0.82 for predicting no change", "least_change_taken_as_resolved": "0.45 eV"}}}, "warnings": ["TiW is a small ordered cell, which stands for a crystal whose mixed atoms are usually disordered.", "Nothing tests how far the two crystals would react in time, or whether this interface could be grown. Other faces, endings or oxygen contents can give very different values."], "substrate": {"formula": "TiW", "space_group": "Fd-3m", "lattice_lengths_A": [6.341, 6.341, 6.341], "face": "(110)", "cells_in_the_ending": 1, "outer_planes_before_relaxing": "Ti₂W₂, Ti₂W₂ at 2.2 Å", "on_the_relaxed_bare_face": "each element's outermost atom lies at a depth of 0.0 Å for Ti and 0.2 Å for W", "bare_work_function_eV": 4.65}, "film": {"formula": "Ta", "space_group": "Im-3m", "lattice_lengths_A": [3.294, 3.294, 3.294], "face": "(110)", "cells_in_the_ending": 1, "outer_planes_before_relaxing": "Ta, Ta at 2.3 Å", "note": "The lattice lengths are the unstrained crystal's, and the bare levels the strained film's.", "bare_work_function_eV": 5.11}, "fit": "4 cells of Ta(110) on 1 of TiW(110), with [1-10] along [1-10], in 28.4 Å² and 44 atoms; the film is strained by −3.8% and −3.8% in the plane and +4.0% along its normal", "values": {"work_of_separation_J_per_m2": 5.7, "shortest_distance_across_A": 2.8, "contact_potential_eV": 0.45}, "standard_errors": {}, "definitions": {"work_of_separation_J_per_m2": "The energy to part the interface into two relaxed slabs, with the film still strained.", "shortest_distance_across_A": "The shortest distance between an atom of the substrate and one of the film.", "contact_potential_eV": "The film's work function less the substrate's, on the bare faces that join."}, "search": ["the learned potential PET-MAD, with D3's dispersion, relaxed 32 placings, and has a work of separation of 6.03 J/m² for this one", "TiW ends, before relaxing and in one cell of its face, in Ti₂W₂, Ti₂W₂ at 2.2 Å", "TiW's indices are on its ordered cell's axes, and its (110) is the (110) face of its parent bcc"], "other_endings": [], "bonding": "shortest distance across 2.80 Å (Ta–W, the film's atom first); contacts within 1.17 times their covalent radii and 0.7 Å of both atoms' shortest: Ta–W 28.1 per nm² at 2.80–3.26 Å, Ta–Ti 28.1 per nm² at 2.80–3.20 Å", "structure": {"cell_A": [[4.484, 0.0, 0.0], [0.0, 6.341, 0.0], [0.0, 0.0, 38.4]], "symbols": "Ti Ti W W Ti Ti W W Ti Ti W W Ti Ti W W Ti Ti W W Ti Ti W W Ta Ta Ta Ta Ta Ta Ta Ta Ta Ta Ta Ta Ta Ta Ta Ta Ta Ta Ta Ta", "substrate_atoms": 24, "positions_from_the_learned_potential_A": [[0.0, 4.78, 7.64], [2.24, 3.15, 7.64], [2.24, 0.0, 7.82], [4.48, 1.57, 7.83], [2.24, 1.59, 9.93], [4.48, 6.34, 9.93], [4.48, 3.18, 9.89], [2.24, 4.75, 9.89], [0.0, 4.76, 12.15], [2.24, 3.17, 12.15], [2.24, 0.0, 12.15], [0.0, 1.59, 12.15], [2.25, 1.59, 14.39], [0.0, 0.01, 14.38], [0.0, 3.17, 14.38], [2.24, 4.76, 14.38], [0.0, 4.77, 16.61], [2.25, 3.18, 16.61], [2.25, 0.01, 16.61], [0.01, 1.59, 16.61], [2.25, 1.62, 18.86], [0.01, 6.33, 18.86], [0.01, 3.21, 18.83], [2.25, 4.74, 18.83], [0.01, 1.6, 30.76], [0.01, 3.19, 28.44], [0.01, 1.61, 26.0], [0.01, 3.19, 23.59], [0.01, 1.62, 21.15], [2.25, 3.19, 30.76], [2.25, 4.78, 28.44], [2.25, 3.19, 26.0], [2.25, 4.78, 23.59], [2.25, 3.2, 21.18], [0.01, 4.78, 30.76], [0.01, 0.02, 28.44], [0.01, 4.78, 26.0], [0.01, 0.02, 23.58], [0.01, 4.76, 21.18], [2.25, 0.02, 30.76], [2.25, 1.61, 28.44], [2.25, 0.02, 26.0], [2.25, 1.6, 23.58], [2.25, 6.34, 21.15]], "relaxed_positions_A": [[0.0, 4.78, 7.64], [2.24, 3.15, 7.64], [2.24, 0.0, 7.82], [4.48, 1.57, 7.83], [2.24, 1.59, 9.93], [4.48, 6.34, 9.93], [4.48, 3.18, 9.89], [2.24, 4.75, 9.89], [0.0, 4.76, 12.15], [2.24, 3.17, 12.15], [2.24, 0.0, 12.15], [0.0, 1.59, 12.15], [2.24, 1.59, 14.39], [0.0, 0.0, 14.39], [0.0, 3.17, 14.37], [2.24, 4.76, 14.37], [0.0, 4.77, 16.61], [2.24, 3.17, 16.61], [2.24, 0.0, 16.61], [0.0, 1.59, 16.61], [2.25, 1.61, 18.86], [0.0, 6.33, 18.86], [0.0, 3.2, 18.83], [2.25, 4.74, 18.83], [0.01, 1.6, 30.81], [0.01, 3.18, 28.5], [0.0, 1.6, 26.06], [0.01, 3.18, 23.61], [0.01, 1.62, 21.14], [2.25, 3.18, 30.81], [2.25, 4.77, 28.5], [2.25, 3.18, 26.06], [2.25, 4.77, 23.61], [2.25, 3.19, 21.19], [0.01, 4.77, 30.81], [0.01, 0.01, 28.5], [0.0, 4.77, 26.06], [0.01, 0.02, 23.6], [0.01, 4.76, 21.19], [2.25, 0.01, 30.81], [2.25, 1.6, 28.5], [2.25, 0.01, 26.06], [2.25, 1.59, 23.6], [2.25, 6.33, 21.14]], "largest_force_eV_per_A": 0.033}, "run_times": ["structure search with the learned potential PET-MAD and D3 (44 atoms): 75 s on 16 vCPUs (Intel Xeon).", "r²SCAN+rVV10 relaxation of a slab in our DFT code, 3 runs (20 to 44 atoms): 40 to 60 s each on 16 vCPUs (AMD EPYC, Intel Xeon).", "r²SCAN+rVV10 single point of a slab in our DFT code, 3 runs (20 to 44 atoms): 16 to 122 s each on 16 vCPUs (AMD EPYC, Intel Xeon)."]}